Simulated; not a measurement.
{"material": "amorphous Si₀.₈Er₀.₂O₁.₉ on GaN", "family": "amorphous insulators on GaN and silicon carbide", "design": {"channel": "GaN", "host": "Si", "guest": "Er", "share": 0.2, "nitrogen": 0}, "what": "one periodic stack of amorphous Si₀.₈Er₀.₂O₁.₉ and GaN(0001), with two interfaces", "formula": "Er8Ga120H18N120O85Si32", "method": "Quenched from the melt with the learned potential PET-MAD, and partly relaxed in r²SCAN (our DFT code) with the channel's inner planes held. The barriers use this stack's line-up, HSE06 edges for the channel, and dielectric-dependent PBE0 edges for the vibrating glass. The channel is two mirrored halves, whose backs are capped with hydrogen and face each other across a gap.", "check_against_measurements": {"summary": "Barriers for holes were compared with 18 photoemission values from three groups, mostly of simple oxides on GaN. A change of insulator within one group's values was 0.63 eV off, against 1.03 eV for predicting no change, but among the metal oxides alone it was hardly better than predicting no change. Barriers for electrons failed the same check (1.6 eV off, no better than no change), and oxynitrides, the interface's own dipole and the other properties are unchecked.", "properties": {"barrier for holes": {"bar": "missed, with an error in a change of 0.63 eV, where 0.5 was allowed and predicting no change gives 1.03", "least_change_taken_as_resolved": "0.65 eV"}}, "failed": {"barrier for electrons": "an error in a change of 1.63 eV, against a bar of 0.50 and 1.60 for predicting no change"}}, "known_limit": "Against 12 measured cases on GaN and SiC, ten of this method's conduction edges were within about 0.8 eV, as often high as low. MgO's was about 3 eV too low, and that of an oxide of Al and Ti 1.5 eV too high. So a change in the barrier for electrons between insulators was no better than predicting none. Where our DFT code holds a lanthanide's 4f shell in the core, it uses pslibrary's PAW files with an added f projector. That projector was set by agreement with VASP, so a repeat in VASP isn't wholly independent.", "caveats": ["The learned potential treated Er as Y. DFT has Er with its 4f shell in the core, so the edges leave out any 4f levels.", "By our own rule, a cell is partly crystallised if its cations' strongest Bragg peak is over half a perfect crystal's. Glassy ones have 0.15 to 0.4 of it, and some lie between.", "The hybrid's gaps of these glasses can miss those of real films by about 2 eV either way. Silica's is 9.9 eV against a measured 8.9 (Afanas'ev and Stesmans, 2000), and MgO's barriers on GaN are 2.3 eV for holes and 0.1 for electrons, against a measured 1.2 and 2.8 (Supardan and colleagues, 2019)."], "against_photoemission": "This very pair wasn't compared. In the check's SiO₂ on GaN, the barrier for holes is within 0.1 eV of the median of 2 series of measurements (whose values span 1.2 eV). This design may miss by another amount.", "quench_ps": 13.8, "partly_crystallised": false, "strongest_bragg_peak_of_the_cations": 0.223, "barriers_ev": {"electrons": 3.083, "holes": 2.138}, "r2scan_gap_at_one_k_point_ev": 1.781, "largest_force_left_ev_angstrom": 0.12, "structure_from_learned_potential": {"lattice_angstrom": [[9.567, 5.524, 0.0], [-9.567, 5.524, 0.0], [0.0, 0.0, 46.518]], "sites_fractional": [["Ga", 0.0026, 0.5073, 0.6022], ["Ga", 0.168, 0.8337, 0.5998], ["Ga", 0.0072, 0.997, 0.6066], ["Ga", 0.1639, 0.3316, 0.6038], ["Ga", 0.3369, 0.6689, 0.6034], ["Ga", 0.3403, 0.1706, 0.6048], ["Ga", 0.4983, 0.5003, 0.6027], ["Ga", 0.6687, 0.8361, 0.6063], ["Ga", 0.4999, 0.9978, 0.6019], ["Ga", 0.6644, 0.3373, 0.6004], ["Ga", 0.8333, 0.6694, 0.6023], ["Ga", 0.8345, 0.1765, 0.6029], ["N", 0.1702, 0.6667, 0.5882], ["N", 0.3363, 0.003, 0.5892], ["N", 0.1702, 0.1658, 0.5912], ["N", 0.3288, 0.4976, 0.5894], ["N", 0.5058, 0.8343, 0.589], ["N", 0.4999, 0.3353, 0.5881], ["N", 0.6667, 0.6713, 0.5899], ["N", 0.8384, 0.0064, 0.5934], ["N", 0.6672, 0.1696, 0.5894], ["N", 0.8328, 0.5017, 0.5885], ["N", 0.0003, 0.8345, 0.5875], ["N", 0.9998, 0.3377, 0.5891], ["Ga", 0.1675, 0.6662, 0.5469], ["Ga", 0.3339, 0.0011, 0.5472], ["Ga", 0.167, 0.1659, 0.5486], ["Ga", 0.3323, 0.4995, 0.5477], ["Ga", 0.5011, 0.8327, 0.5475], ["Ga", 0.4993, 0.3335, 0.5468], ["Ga", 0.6666, 0.6677, 0.5479], ["Ga", 0.8342, 1.0, 0.5489], ["Ga", 0.667, 0.1669, 0.5471], ["Ga", 0.8337, 0.5009, 0.5469], ["Ga", 0.9996, 0.8337, 0.5468], ["Ga", 0.0005, 0.3341, 0.5473], ["N", 0.0, 0.5, 0.5336], ["N", 0.1667, 0.8333, 0.5336], ["N", 0.0, 0.0, 0.5336], ["N", 0.1667, 0.3333, 0.5336], ["N", 0.3333, 0.6667, 0.5336], ["N", 0.3333, 0.1667, 0.5336], ["N", 0.5, 0.5, 0.5336], ["N", 0.6667, 0.8333, 0.5336], ["N", 0.5, 0.0, 0.5336], ["N", 0.6667, 0.3333, 0.5336], ["N", 0.8333, 0.6667, 0.5336], ["N", 0.8333, 0.1667, 0.5336], ["Ga", 0.0, 0.5, 0.4915], ["Ga", 0.1667, 0.8333, 0.4915], ["Ga", 0.0, 0.0, 0.4915], ["Ga", 0.1667, 0.3333, 0.4915], ["Ga", 0.3333, 0.6667, 0.4915], ["Ga", 0.3333, 0.1667, 0.4915], ["Ga", 0.5, 0.5, 0.4915], ["Ga", 0.6667, 0.8333, 0.4915], ["Ga", 0.5, 0.0, 0.4915], ["Ga", 0.6667, 0.3333, 0.4915], ["Ga", 0.8333, 0.6667, 0.4915], ["Ga", 0.8333, 0.1667, 0.4915], ["N", 0.1667, 0.6667, 0.4777], ["N", 0.3333, 1.0, 0.4777], ["N", 0.1667, 0.1667, 0.4777], ["N", 0.3333, 0.5, 0.4777], ["N", 0.5, 0.8333, 0.4777], ["N", 0.5, 0.3333, 0.4777], ["N", 0.6667, 0.6667, 0.4777], ["N", 0.8333, 1.0, 0.4777], ["N", 0.6667, 0.1667, 0.4777], ["N", 0.8333, 0.5, 0.4777], ["N", 0.0, 0.8333, 0.4777], ["N", 1.0, 0.3333, 0.4777], ["Ga", 0.1667, 0.6667, 0.4357], ["Ga", 0.3333, 1.0, 0.4357], ["Ga", 0.1667, 0.1667, 0.4357], ["Ga", 0.3333, 0.5, 0.4357], ["Ga", 0.5, 0.8333, 0.4357], ["Ga", 0.5, 0.3333, 0.4357], ["Ga", 0.6667, 0.6667, 0.4357], ["Ga", 0.8333, 1.0, 0.4357], ["Ga", 0.6667, 0.1667, 0.4357], ["Ga", 0.8333, 0.5, 0.4357], ["Ga", 0.0, 0.8333, 0.4357], ["Ga", 1.0, 0.3333, 0.4357], ["N", 0.0, 0.5, 0.4219], ["N", 0.1667, 0.8333, 0.4219], ["N", 0.0, 0.0, 0.4219], ["N", 0.1667, 0.3333, 0.4219], ["N", 0.3333, 0.6667, 0.4219], ["N", 0.3333, 0.1667, 0.4219], ["N", 0.5, 0.5, 0.4219], ["N", 0.6667, 0.8333, 0.4219], ["N", 0.5, 0.0, 0.4219], ["N", 0.6667, 0.3333, 0.4219], ["N", 0.8333, 0.6667, 0.4219], ["N", 0.8333, 0.1667, 0.4219], ["Ga", 0.0, 0.5, 0.3798], ["Ga", 0.1667, 0.8333, 0.3798], ["Ga", 0.0, 0.0, 0.3798], ["Ga", 0.1667, 0.3333, 0.3798], ["Ga", 0.3333, 0.6667, 0.3798], ["Ga", 0.3333, 0.1667, 0.3798], ["Ga", 0.5, 0.5, 0.3798], ["Ga", 0.6667, 0.8333, 0.3798], ["Ga", 0.5, 0.0, 0.3798], ["Ga", 0.6667, 0.3333, 0.3798], ["Ga", 0.8333, 0.6667, 0.3798], ["Ga", 0.8333, 0.1667, 0.3798], ["N", 0.1667, 0.6667, 0.3661], ["N", 0.3333, 1.0, 0.3661], ["N", 0.1667, 0.1667, 0.3661], ["N", 0.3333, 0.5, 0.3661], ["N", 0.5, 0.8333, 0.3661], ["N", 0.5, 0.3333, 0.3661], ["N", 0.6667, 0.6667, 0.3661], ["N", 0.8333, 1.0, 0.3661], ["N", 0.6667, 0.1667, 0.3661], ["N", 0.8333, 0.5, 0.3661], ["N", 0.0, 0.8333, 0.3661], ["N", 1.0, 0.3333, 0.3661], ["H", 0.3333, 1.0, 0.3441], ["H", 0.1667, 0.1667, 0.3441], ["H", 0.3333, 0.5, 0.3441], ["H", 0.5, 0.8333, 0.3441], ["H", 0.6667, 0.6667, 0.3441], ["H", 0.6667, 0.1667, 0.3441], ["H", 0.8333, 0.5, 0.3441], ["H", 0.0, 0.8333, 0.3441], ["H", 1.0, 0.3333, 0.3441], ["Ga", 0.9942, 0.4986, 0.9998], ["Ga", 0.1639, 0.8296, 0.003], ["Ga", 0.0065, 0.9976, 0.999], ["Ga", 0.1624, 0.3283, 0.9972], ["Ga", 0.3264, 0.6605, 0.9994], ["Ga", 0.3305, 0.169, 0.0023], ["Ga", 0.4972, 0.5028, 0.0003], ["Ga", 0.6629, 0.8335, 0.9986], ["Ga", 0.492, 0.0038, 0.9962], ["Ga", 0.665, 0.3336, 0.0062], ["Ga", 0.8292, 0.6695, 0.0007], ["Ga", 0.8342, 0.1643, 0.0061], ["N", 0.1633, 0.6619, 0.0145], ["N", 0.3304, 0.0006, 0.0146], ["N", 0.1629, 0.1677, 0.0144], ["N", 0.3252, 0.4936, 0.0137], ["N", 0.4935, 0.8356, 0.0116], ["N", 0.5018, 0.3383, 0.015], ["N", 0.6628, 0.6704, 0.0145], ["N", 0.8367, 0.998, 0.013], ["N", 0.6654, 0.1645, 0.0132], ["N", 0.8286, 0.502, 0.0146], ["N", 0.9973, 0.8306, 0.0152], ["N", 0.999, 0.3327, 0.0136], ["Ga", 0.1671, 0.6661, 0.056], ["Ga", 0.3335, 1.0, 0.056], ["Ga", 0.1654, 0.1672, 0.0557], ["Ga", 0.3316, 0.4988, 0.0553], ["Ga", 0.4986, 0.8335, 0.0544], ["Ga", 0.4992, 0.3346, 0.0569], ["Ga", 0.6661, 0.6674, 0.0558], ["Ga", 0.8342, 0.9975, 0.0559], ["Ga", 0.665, 0.1647, 0.0567], ["Ga", 0.8345, 0.5022, 0.0566], ["Ga", 0.9998, 0.8333, 0.0563], ["Ga", 0.0024, 0.335, 0.056], ["N", 0.0, 0.5, 0.0696], ["N", 0.1667, 0.8333, 0.0696], ["N", 0.0, 0.0, 0.0696], ["N", 0.1667, 0.3333, 0.0696], ["N", 0.3333, 0.6667, 0.0696], ["N", 0.3333, 0.1667, 0.0696], ["N", 0.5, 0.5, 0.0696], ["N", 0.6667, 0.8333, 0.0696], ["N", 0.5, 0.0, 0.0696], ["N", 0.6667, 0.3333, 0.0696], ["N", 0.8333, 0.6667, 0.0696], ["N", 0.8333, 0.1667, 0.0696], ["Ga", 0.0, 0.5, 0.1117], ["Ga", 0.1667, 0.8333, 0.1117], ["Ga", 0.0, 0.0, 0.1117], ["Ga", 0.1667, 0.3333, 0.1117], ["Ga", 0.3333, 0.6667, 0.1117], ["Ga", 0.3333, 0.1667, 0.1117], ["Ga", 0.5, 0.5, 0.1117], ["Ga", 0.6667, 0.8333, 0.1117], ["Ga", 0.5, 0.0, 0.1117], ["Ga", 0.6667, 0.3333, 0.1117], ["Ga", 0.8333, 0.6667, 0.1117], ["Ga", 0.8333, 0.1667, 0.1117], ["N", 0.1667, 0.6667, 0.1254], ["N", 0.3333, 1.0, 0.1254], ["N", 0.1667, 0.1667, 0.1254], ["N", 0.3333, 0.5, 0.1254], ["N", 0.5, 0.8333, 0.1254], ["N", 0.5, 0.3333, 0.1254], ["N", 0.6667, 0.6667, 0.1254], ["N", 0.8333, 1.0, 0.1254], ["N", 0.6667, 0.1667, 0.1254], ["N", 0.8333, 0.5, 0.1254], ["N", 0.0, 0.8333, 0.1254], ["N", 1.0, 0.3333, 0.1254], ["Ga", 0.1667, 0.6667, 0.1675], ["Ga", 0.3333, 1.0, 0.1675], ["Ga", 0.1667, 0.1667, 0.1675], ["Ga", 0.3333, 0.5, 0.1675], ["Ga", 0.5, 0.8333, 0.1675], ["Ga", 0.5, 0.3333, 0.1675], ["Ga", 0.6667, 0.6667, 0.1675], ["Ga", 0.8333, 1.0, 0.1675], ["Ga", 0.6667, 0.1667, 0.1675], ["Ga", 0.8333, 0.5, 0.1675], ["Ga", 0.0, 0.8333, 0.1675], ["Ga", 1.0, 0.3333, 0.1675], ["N", 0.0, 0.5, 0.1813], ["N", 0.1667, 0.8333, 0.1813], ["N", 0.0, 0.0, 0.1813], ["N", 0.1667, 0.3333, 0.1813], ["N", 0.3333, 0.6667, 0.1813], ["N", 0.3333, 0.1667, 0.1813], ["N", 0.5, 0.5, 0.1813], ["N", 0.6667, 0.8333, 0.1813], ["N", 0.5, 0.0, 0.1813], ["N", 0.6667, 0.3333, 0.1813], ["N", 0.8333, 0.6667, 0.1813], ["N", 0.8333, 0.1667, 0.1813], ["Ga", 0.0, 0.5, 0.2233], ["Ga", 0.1667, 0.8333, 0.2233], ["Ga", 0.0, 0.0, 0.2233], ["Ga", 0.1667, 0.3333, 0.2233], ["Ga", 0.3333, 0.6667, 0.2233], ["Ga", 0.3333, 0.1667, 0.2233], ["Ga", 0.5, 0.5, 0.2233], ["Ga", 0.6667, 0.8333, 0.2233], ["Ga", 0.5, 0.0, 0.2233], ["Ga", 0.6667, 0.3333, 0.2233], ["Ga", 0.8333, 0.6667, 0.2233], ["Ga", 0.8333, 0.1667, 0.2233], ["N", 0.1667, 0.6667, 0.2371], ["N", 0.3333, 1.0, 0.2371], ["N", 0.1667, 0.1667, 0.2371], ["N", 0.3333, 0.5, 0.2371], ["N", 0.5, 0.8333, 0.2371], ["N", 0.5, 0.3333, 0.2371], ["N", 0.6667, 0.6667, 0.2371], ["N", 0.8333, 1.0, 0.2371], ["N", 0.6667, 0.1667, 0.2371], ["N", 0.8333, 0.5, 0.2371], ["N", 0.0, 0.8333, 0.2371], ["N", 1.0, 0.3333, 0.2371], ["H", 0.3333, 1.0, 0.259], ["H", 0.1667, 0.1667, 0.259], ["H", 0.3333, 0.5, 0.259], ["H", 0.5, 0.8333, 0.259], ["H", 0.6667, 0.6667, 0.259], ["H", 0.6667, 0.1667, 0.259], ["H", 0.8333, 0.5, 0.259], ["H", 0.0, 0.8333, 0.259], ["H", 1.0, 0.3333, 0.259], ["Si", 0.5238, 0.0034, 0.6733], ["O", 0.0686, 0.1182, 0.8438], ["Si", 0.8405, 0.7278, 0.9296], ["O", 0.5046, 0.259, 0.9196], ["Si", 0.0089, 0.8033, 0.653], ["O", 0.0279, 0.5059, 0.8066], ["O", 0.0201, 0.3198, 0.693], ["Er", 0.3791, 0.1532, 0.7841], ["O", 0.3009, 0.6233, 0.9598], ["O", 0.5899, 0.3766, 0.7897], ["O", 0.7885, 0.8455, 0.6979], ["O", 0.9755, 0.2784, 0.772], ["Si", 0.8103, 0.7389, 0.8345], ["Si", 0.4079, 0.5866, 0.9418], ["Si", 0.5528, 0.6744, 0.7472], ["Si", 0.1144, 0.2481, 0.8647], ["Si", 0.598, 0.8565, 0.8417], ["O", 0.5334, 0.0809, 0.8763], ["Si", 0.668, 0.351, 0.7613], ["O", 0.6567, 0.9788, 0.911], ["O", 0.515, 0.5576, 0.7199], ["O", 0.1434, 0.0517, 0.7906], ["O", 0.0531, 0.4016, 0.9144], ["O", 0.8579, 0.683, 0.6409], ["O", 0.2683, 0.0213, 0.9266], ["O", 0.0172, 0.3204, 0.8611], ["O", 0.5507, 0.1571, 0.683], ["O", 0.5198, 0.7106, 0.9218], ["O", 0.4954, 0.4896, 0.8279], ["O", 0.5044, 0.3614, 0.6884], ["O", 0.0539, 0.9913, 0.9615], ["O", 0.8171, 0.6977, 0.9631], ["Si", 0.8349, 0.393, 0.6569], ["O", 0.2844, 0.8774, 0.8661], ["Si", 0.5945, 0.5231, 0.7996], ["O", 0.4915, 0.491, 0.6409], ["O", 0.6725, 0.8313, 0.6478], ["O", 0.7162, 0.0446, 0.762], ["Si", 0.8321, 0.1279, 0.7846], ["O", 0.0294, 0.9545, 0.6439], ["Er", 0.4771, 0.6219, 0.6691], ["O", 0.2715, 0.5434, 0.687], ["O", 0.7904, 0.8347, 0.9186], ["Si", 0.026, 0.0259, 0.8141], ["O", 0.6582, 0.446, 0.7356], ["O", 0.8383, 0.4257, 0.7659], ["O", 0.6512, 0.9848, 0.6891], ["O", 0.6731, 0.8965, 0.9623], ["O", 0.2739, 0.3645, 0.8549], ["O", 0.1118, 0.2944, 0.6416], ["Si", 0.6716, 0.0744, 0.8837], ["Si", 0.8605, 0.87, 0.7313], ["O", 0.659, 0.4113, 0.8679], ["Si", 0.3275, 0.4157, 0.8213], ["O", 0.2705, 0.5179, 0.8117], ["O", 0.1984, 0.4087, 0.7366], ["O", 0.8161, 0.419, 0.6891], ["Er", 0.2085, 0.7046, 0.6737], ["Si", 0.4131, 0.144, 0.9427], ["O", 0.4964, 0.5462, 0.9631], ["O", 0.2596, 0.75, 0.8073], ["O", 0.1851, 0.6117, 0.8543], ["O", 0.1245, 0.2211, 0.8992], ["Si", 0.7593, 0.9358, 0.6746], ["Er", 0.0983, 0.6314, 0.9323], ["O", 0.7683, 0.5805, 0.9124], ["O", 0.5724, 0.1899, 0.7561], ["O", 0.9242, 0.7718, 0.7376], ["Si", 0.7966, 0.5355, 0.8807], ["O", 0.3538, 0.6879, 0.6419], ["Si", 0.9456, 0.3629, 0.8869], ["O", 0.393, 0.8912, 0.6924], ["Si", 0.5237, 0.2665, 0.664], ["Er", 0.4559, 0.3419, 0.8843], ["O", 0.9026, 0.0496, 0.8005], ["Si", 0.1512, 0.3345, 0.9252], ["Si", 0.9184, 0.3737, 0.7885], ["O", 0.2927, 0.3032, 0.797], ["O", 0.354, 0.2142, 0.9652], ["Si", 0.1845, 0.5946, 0.82], ["O", 0.7048, 0.0085, 0.8555], ["O", 0.7534, 0.6267, 0.8083], ["O", 0.3968, 0.1864, 0.6424], ["O", 0.1496, 0.8068, 0.6385], ["O", 0.3883, 0.9491, 0.7716], ["O", 0.4179, 0.0266, 0.8223], ["O", 0.9275, 0.5016, 0.886], ["Si", 0.5001, 0.3999, 0.7219], ["O", 0.3168, 0.4513, 0.9203], ["O", 0.8473, 0.2502, 0.6468], ["Si", 0.4033, 0.8938, 0.8024], ["O", 0.9556, 0.8683, 0.8251], ["O", 0.9795, 0.5108, 0.642], ["O", 0.3511, 0.1544, 0.8601], ["O", 0.4939, 0.0768, 0.9607], ["O", 0.5294, 0.9949, 0.6398], ["O", 0.4598, 0.7748, 0.8618], ["Si", 0.1263, 0.9213, 0.9437], ["Si", 0.9827, 0.24, 0.6628], ["O", 0.1198, 0.2922, 0.9583], ["O", 0.2764, 0.7031, 0.9056], ["O", 0.164, 0.8198, 0.9635], ["O", 0.7136, 0.7952, 0.7497], ["O", 0.9015, 0.0736, 0.6664], ["O", 0.3768, 0.2783, 0.7411], ["O", 0.8512, 0.6756, 0.8615], ["O", 0.7997, 0.2343, 0.8055], ["O", 0.0107, 0.7974, 0.922], ["O", 0.5275, 0.5758, 0.7756], ["Er", 0.1404, 0.2172, 0.7551], ["O", 0.9652, 0.0336, 0.737], ["Si", 0.1479, 0.4588, 0.7098], ["Si", 0.6609, 0.8565, 0.9288], ["Si", 0.3936, 0.0378, 0.8578], ["O", 0.7952, 0.2291, 0.8918], ["O", 0.0287, 0.7544, 0.6847], ["O", 0.9648, 0.4911, 0.9626], ["Si", 0.305, 0.7436, 0.8731], ["Er", 0.5322, 0.9654, 0.7371], ["O", 0.5376, 0.8753, 0.8107], ["Er", 0.9132, 0.5955, 0.7184], ["O", 0.6747, 0.3494, 0.6426], ["O", 0.4611, 0.7465, 0.743], ["O", 0.6877, 0.7777, 0.8401], ["O", 0.095, 0.5709, 0.7155]]}, "structure_after_r2scan": {"lattice_angstrom": [[9.567, 5.524, 0.0], [-9.567, 5.524, 0.0], [0.0, 0.0, 46.518]], "sites_fractional": [["Ga", 0.0037, 0.5076, 0.6021], ["Ga", 0.1701, 0.8345, 0.5998], ["Ga", 0.0095, 0.9979, 0.6065], ["Ga", 0.1651, 0.3324, 0.6038], ["Ga", 0.3383, 0.67, 0.6034], ["Ga", 0.3421, 0.1717, 0.6044], ["Ga", 0.5, 0.5028, 0.6029], ["Ga", 0.6701, 0.8371, 0.6065], ["Ga", 0.5017, 0.9989, 0.602], ["Ga", 0.6657, 0.3382, 0.6005], ["Ga", 0.8353, 0.6704, 0.6024], ["Ga", 0.8356, 0.1769, 0.6029], ["N", 0.1713, 0.6673, 0.5882], ["N", 0.3382, 0.0039, 0.5892], ["N", 0.1718, 0.1669, 0.5911], ["N", 0.3301, 0.4987, 0.5895], ["N", 0.5074, 0.8355, 0.5891], ["N", 0.5018, 0.3377, 0.5883], ["N", 0.6692, 0.6732, 0.59], ["N", 0.8401, 0.0071, 0.5935], ["N", 0.6686, 0.1708, 0.5894], ["N", 0.8341, 0.5024, 0.5886], ["N", 0.0025, 0.8353, 0.5876], ["N", 0.0009, 0.338, 0.5891], ["Ga", 0.1676, 0.6663, 0.5469], ["Ga", 0.3342, 0.0012, 0.5473], ["Ga", 0.1673, 0.1661, 0.5486], ["Ga", 0.3325, 0.4997, 0.5478], ["Ga", 0.5014, 0.8329, 0.5476], ["Ga", 0.4995, 0.3339, 0.5469], ["Ga", 0.667, 0.668, 0.548], ["Ga", 0.8343, 0.0001, 0.549], ["Ga", 0.6671, 0.1671, 0.5471], ["Ga", 0.8338, 0.501, 0.547], ["Ga", 0.9998, 0.8338, 0.5469], ["Ga", 0.0006, 0.3343, 0.5473], ["N", 0.0, 0.5, 0.5336], ["N", 0.1667, 0.8333, 0.5336], ["N", 0.0, 0.0, 0.5336], ["N", 0.1667, 0.3333, 0.5336], ["N", 0.3333, 0.6667, 0.5336], ["N", 0.3333, 0.1667, 0.5336], ["N", 0.5, 0.5, 0.5336], ["N", 0.6667, 0.8333, 0.5336], ["N", 0.5, 0.0, 0.5336], ["N", 0.6667, 0.3333, 0.5336], ["N", 0.8333, 0.6667, 0.5336], ["N", 0.8333, 0.1667, 0.5336], ["Ga", 0.0, 0.5, 0.4915], ["Ga", 0.1667, 0.8333, 0.4915], ["Ga", 0.0, 0.0, 0.4915], ["Ga", 0.1667, 0.3333, 0.4915], ["Ga", 0.3333, 0.6667, 0.4915], ["Ga", 0.3333, 0.1667, 0.4915], ["Ga", 0.5, 0.5, 0.4915], ["Ga", 0.6667, 0.8333, 0.4915], ["Ga", 0.5, 0.0, 0.4915], ["Ga", 0.6667, 0.3333, 0.4915], ["Ga", 0.8333, 0.6667, 0.4915], ["Ga", 0.8333, 0.1667, 0.4915], ["N", 0.1667, 0.6667, 0.4777], ["N", 0.3333, 1.0, 0.4777], ["N", 0.1667, 0.1667, 0.4777], ["N", 0.3333, 0.5, 0.4777], ["N", 0.5, 0.8333, 0.4777], ["N", 0.5, 0.3333, 0.4777], ["N", 0.6667, 0.6667, 0.4777], ["N", 0.8333, 1.0, 0.4777], ["N", 0.6667, 0.1667, 0.4777], ["N", 0.8333, 0.5, 0.4777], ["N", 0.0, 0.8333, 0.4777], ["N", 1.0, 0.3333, 0.4777], ["Ga", 0.1667, 0.6667, 0.4357], ["Ga", 0.3333, 1.0, 0.4357], ["Ga", 0.1667, 0.1667, 0.4357], ["Ga", 0.3333, 0.5, 0.4357], ["Ga", 0.5, 0.8333, 0.4357], ["Ga", 0.5, 0.3333, 0.4357], ["Ga", 0.6667, 0.6667, 0.4357], ["Ga", 0.8333, 1.0, 0.4357], ["Ga", 0.6667, 0.1667, 0.4357], ["Ga", 0.8333, 0.5, 0.4357], ["Ga", 0.0, 0.8333, 0.4357], ["Ga", 1.0, 0.3333, 0.4357], ["N", 0.0, 0.5, 0.4219], ["N", 0.1667, 0.8333, 0.4219], ["N", 0.0, 0.0, 0.4219], ["N", 0.1667, 0.3333, 0.4219], ["N", 0.3333, 0.6667, 0.4219], ["N", 0.3333, 0.1667, 0.4219], ["N", 0.5, 0.5, 0.4219], ["N", 0.6667, 0.8333, 0.4219], ["N", 0.5, 0.0, 0.4219], ["N", 0.6667, 0.3333, 0.4219], ["N", 0.8333, 0.6667, 0.4219], ["N", 0.8333, 0.1667, 0.4219], ["Ga", 0.0, 0.5, 0.3798], ["Ga", 0.1667, 0.8333, 0.3798], ["Ga", 0.0, 0.0, 0.3798], ["Ga", 0.1667, 0.3333, 0.3798], ["Ga", 0.3333, 0.6667, 0.3798], ["Ga", 0.3333, 0.1667, 0.3798], ["Ga", 0.5, 0.5, 0.3798], ["Ga", 0.6667, 0.8333, 0.3798], ["Ga", 0.5, 0.0, 0.3798], ["Ga", 0.6667, 0.3333, 0.3798], ["Ga", 0.8333, 0.6667, 0.3798], ["Ga", 0.8333, 0.1667, 0.3798], ["N", 0.1667, 0.6667, 0.3661], ["N", 0.3333, 1.0, 0.3661], ["N", 0.1667, 0.1667, 0.3661], ["N", 0.3333, 0.5, 0.3661], ["N", 0.5, 0.8333, 0.3661], ["N", 0.5, 0.3333, 0.3661], ["N", 0.6667, 0.6667, 0.3661], ["N", 0.8333, 1.0, 0.3661], ["N", 0.6667, 0.1667, 0.3661], ["N", 0.8333, 0.5, 0.3661], ["N", 0.0, 0.8333, 0.3661], ["N", 1.0, 0.3333, 0.3661], ["H", 0.3333, 1.0, 0.3441], ["H", 0.1667, 0.1667, 0.3441], ["H", 0.3333, 0.5, 0.3441], ["H", 0.5, 0.8333, 0.3441], ["H", 0.6667, 0.6667, 0.3441], ["H", 0.6667, 0.1667, 0.3441], ["H", 0.8333, 0.5, 0.3441], ["H", 0.0, 0.8333, 0.3441], ["H", 1.0, 0.3333, 0.3441], ["Ga", 0.9939, 0.497, 0.9997], ["Ga", 0.1635, 0.828, 0.0028], ["Ga", 0.0057, 0.9961, 0.9984], ["Ga", 0.1602, 0.3263, 0.9967], ["Ga", 0.3257, 0.659, 0.9991], ["Ga", 0.3298, 0.1675, 0.0015], ["Ga", 0.4959, 0.502, 1.0], ["Ga", 0.6624, 0.8334, 0.9985], ["Ga", 0.4906, 0.0025, 0.9957], ["Ga", 0.6655, 0.3343, 0.0056], ["Ga", 0.8283, 0.668, 0.0004], ["Ga", 0.8338, 0.1642, 0.005], ["N", 0.1634, 0.661, 0.0145], ["N", 0.3298, 0.9995, 0.0144], ["N", 0.1622, 0.166, 0.0138], ["N", 0.3239, 0.4923, 0.0135], ["N", 0.493, 0.8348, 0.0113], ["N", 0.5008, 0.3372, 0.0144], ["N", 0.6622, 0.6694, 0.0141], ["N", 0.8362, 0.9979, 0.0127], ["N", 0.6643, 0.1639, 0.0126], ["N", 0.8294, 0.5013, 0.0146], ["N", 0.9966, 0.8293, 0.0148], ["N", 0.9986, 0.3311, 0.0136], ["Ga", 0.1671, 0.6659, 0.0559], ["Ga", 0.3333, 0.9999, 0.0558], ["Ga", 0.1653, 0.167, 0.0554], ["Ga", 0.3312, 0.4985, 0.0552], ["Ga", 0.4983, 0.8334, 0.0542], ["Ga", 0.499, 0.3345, 0.0564], ["Ga", 0.666, 0.6672, 0.0555], ["Ga", 0.8343, 0.9978, 0.0556], ["Ga", 0.665, 0.1646, 0.0564], ["Ga", 0.8344, 0.502, 0.0564], ["Ga", 0.9995, 0.8331, 0.0561], ["Ga", 0.0023, 0.3346, 0.0558], ["N", 0.0, 0.5, 0.0696], ["N", 0.1667, 0.8333, 0.0696], ["N", 0.0, 0.0, 0.0696], ["N", 0.1667, 0.3333, 0.0696], ["N", 0.3333, 0.6667, 0.0696], ["N", 0.3333, 0.1667, 0.0696], ["N", 0.5, 0.5, 0.0696], ["N", 0.6667, 0.8333, 0.0696], ["N", 0.5, 0.0, 0.0696], ["N", 0.6667, 0.3333, 0.0696], ["N", 0.8333, 0.6667, 0.0696], ["N", 0.8333, 0.1667, 0.0696], ["Ga", 0.0, 0.5, 0.1117], ["Ga", 0.1667, 0.8333, 0.1117], ["Ga", 0.0, 0.0, 0.1117], ["Ga", 0.1667, 0.3333, 0.1117], ["Ga", 0.3333, 0.6667, 0.1117], ["Ga", 0.3333, 0.1667, 0.1117], ["Ga", 0.5, 0.5, 0.1117], ["Ga", 0.6667, 0.8333, 0.1117], ["Ga", 0.5, 0.0, 0.1117], ["Ga", 0.6667, 0.3333, 0.1117], ["Ga", 0.8333, 0.6667, 0.1117], ["Ga", 0.8333, 0.1667, 0.1117], ["N", 0.1667, 0.6667, 0.1254], ["N", 0.3333, 1.0, 0.1254], ["N", 0.1667, 0.1667, 0.1254], ["N", 0.3333, 0.5, 0.1254], ["N", 0.5, 0.8333, 0.1254], ["N", 0.5, 0.3333, 0.1254], ["N", 0.6667, 0.6667, 0.1254], ["N", 0.8333, 1.0, 0.1254], ["N", 0.6667, 0.1667, 0.1254], ["N", 0.8333, 0.5, 0.1254], ["N", 0.0, 0.8333, 0.1254], ["N", 1.0, 0.3333, 0.1254], ["Ga", 0.1667, 0.6667, 0.1675], ["Ga", 0.3333, 1.0, 0.1675], ["Ga", 0.1667, 0.1667, 0.1675], ["Ga", 0.3333, 0.5, 0.1675], ["Ga", 0.5, 0.8333, 0.1675], ["Ga", 0.5, 0.3333, 0.1675], ["Ga", 0.6667, 0.6667, 0.1675], ["Ga", 0.8333, 1.0, 0.1675], ["Ga", 0.6667, 0.1667, 0.1675], ["Ga", 0.8333, 0.5, 0.1675], ["Ga", 0.0, 0.8333, 0.1675], ["Ga", 1.0, 0.3333, 0.1675], ["N", 0.0, 0.5, 0.1813], ["N", 0.1667, 0.8333, 0.1813], ["N", 0.0, 0.0, 0.1813], ["N", 0.1667, 0.3333, 0.1813], ["N", 0.3333, 0.6667, 0.1813], ["N", 0.3333, 0.1667, 0.1813], ["N", 0.5, 0.5, 0.1813], ["N", 0.6667, 0.8333, 0.1813], ["N", 0.5, 0.0, 0.1813], ["N", 0.6667, 0.3333, 0.1813], ["N", 0.8333, 0.6667, 0.1813], ["N", 0.8333, 0.1667, 0.1813], ["Ga", 0.0, 0.5, 0.2233], ["Ga", 0.1667, 0.8333, 0.2233], ["Ga", 0.0, 0.0, 0.2233], ["Ga", 0.1667, 0.3333, 0.2233], ["Ga", 0.3333, 0.6667, 0.2233], ["Ga", 0.3333, 0.1667, 0.2233], ["Ga", 0.5, 0.5, 0.2233], ["Ga", 0.6667, 0.8333, 0.2233], ["Ga", 0.5, 0.0, 0.2233], ["Ga", 0.6667, 0.3333, 0.2233], ["Ga", 0.8333, 0.6667, 0.2233], ["Ga", 0.8333, 0.1667, 0.2233], ["N", 0.1667, 0.6667, 0.2371], ["N", 0.3333, 1.0, 0.2371], ["N", 0.1667, 0.1667, 0.2371], ["N", 0.3333, 0.5, 0.2371], ["N", 0.5, 0.8333, 0.2371], ["N", 0.5, 0.3333, 0.2371], ["N", 0.6667, 0.6667, 0.2371], ["N", 0.8333, 1.0, 0.2371], ["N", 0.6667, 0.1667, 0.2371], ["N", 0.8333, 0.5, 0.2371], ["N", 0.0, 0.8333, 0.2371], ["N", 1.0, 0.3333, 0.2371], ["H", 0.3333, 1.0, 0.259], ["H", 0.1667, 0.1667, 0.259], ["H", 0.3333, 0.5, 0.259], ["H", 0.5, 0.8333, 0.259], ["H", 0.6667, 0.6667, 0.259], ["H", 0.6667, 0.1667, 0.259], ["H", 0.8333, 0.5, 0.259], ["H", 0.0, 0.8333, 0.259], ["H", 1.0, 0.3333, 0.259], ["Si", 0.5251, 0.0048, 0.6733], ["O", 0.0645, 0.1071, 0.8427], ["Si", 0.8341, 0.7082, 0.929], ["O", 0.4926, 0.2452, 0.9177], ["Si", 0.0142, 0.8047, 0.6531], ["O", 0.0251, 0.492, 0.8059], ["O", 0.0215, 0.3239, 0.6927], ["Er", 0.3748, 0.1439, 0.782], ["O", 0.2972, 0.6202, 0.9594], ["O", 0.5827, 0.364, 0.7885], ["O", 0.7872, 0.8483, 0.6987], ["O", 0.9734, 0.269, 0.7707], ["Si", 0.8059, 0.7286, 0.8326], ["Si", 0.4016, 0.5795, 0.9411], ["Si", 0.5564, 0.673, 0.747], ["Si", 0.1092, 0.2361, 0.8638], ["Si", 0.5923, 0.8452, 0.8403], ["O", 0.5297, 0.0674, 0.8751], ["Si", 0.6642, 0.3428, 0.7601], ["O", 0.6599, 0.9687, 0.9098], ["O", 0.5167, 0.5582, 0.7193], ["O", 0.1438, 0.0433, 0.7893], ["O", 0.0455, 0.393, 0.9135], ["O", 0.8633, 0.6843, 0.6409], ["O", 0.2594, 0.0081, 0.9256], ["O", 0.0129, 0.3088, 0.8601], ["O", 0.5512, 0.158, 0.6831], ["O", 0.5149, 0.7032, 0.9213], ["O", 0.4916, 0.4776, 0.827], ["O", 0.5025, 0.3607, 0.6879], ["O", 0.0434, 0.976, 0.9608], ["O", 0.8086, 0.6714, 0.9622], ["Si", 0.8385, 0.3965, 0.657], ["O", 0.2815, 0.8644, 0.8647], ["Si", 0.5902, 0.5121, 0.7986], ["O", 0.4948, 0.5011, 0.641], ["O", 0.6734, 0.8332, 0.6481], ["O", 0.7145, 0.0358, 0.7604], ["Si", 0.8309, 0.1167, 0.783], ["O", 0.0331, 0.9553, 0.6438], ["Er", 0.4778, 0.6274, 0.6693], ["O", 0.2735, 0.5452, 0.6868], ["O", 0.7845, 0.8161, 0.9183], ["Si", 0.025, 0.0156, 0.8126], ["O", 0.6567, 0.4425, 0.7352], ["O", 0.8334, 0.414, 0.7653], ["O", 0.6523, 0.9873, 0.6893], ["O", 0.6747, 0.8883, 0.9615], ["O", 0.2697, 0.3518, 0.854], ["O", 0.1126, 0.2946, 0.6415], ["Si", 0.6689, 0.0625, 0.8825], ["Si", 0.8631, 0.8708, 0.7316], ["O", 0.6517, 0.3995, 0.8658], ["Si", 0.3241, 0.4058, 0.8206], ["O", 0.2713, 0.5112, 0.8109], ["O", 0.198, 0.4078, 0.7364], ["O", 0.8196, 0.4244, 0.6891], ["Er", 0.2114, 0.7051, 0.6734], ["Si", 0.4047, 0.132, 0.9415], ["O", 0.4871, 0.5362, 0.9626], ["O", 0.2527, 0.7391, 0.8056], ["O", 0.1818, 0.6002, 0.8532], ["O", 0.1186, 0.2122, 0.8986], ["Si", 0.7598, 0.9378, 0.675], ["Er", 0.103, 0.6255, 0.9331], ["O", 0.7628, 0.564, 0.9109], ["O", 0.5676, 0.1823, 0.7539], ["O", 0.9312, 0.7753, 0.7362], ["Si", 0.7903, 0.5232, 0.8787], ["O", 0.3553, 0.69, 0.6419], ["Si", 0.9402, 0.3528, 0.8855], ["O", 0.3934, 0.8902, 0.6918], ["Si", 0.5258, 0.2676, 0.6639], ["Er", 0.452, 0.3283, 0.882], ["O", 0.902, 0.0398, 0.7991], ["Si", 0.1441, 0.3265, 0.9245], ["Si", 0.9137, 0.3613, 0.7877], ["O", 0.2887, 0.2945, 0.7959], ["O", 0.3458, 0.2017, 0.9641], ["Si", 0.1816, 0.5847, 0.8189], ["O", 0.7009, 0.9963, 0.8543], ["O", 0.7503, 0.6136, 0.8069], ["O", 0.4005, 0.1891, 0.642], ["O", 0.1554, 0.809, 0.6385], ["O", 0.3846, 0.943, 0.7705], ["O", 0.4099, 0.0177, 0.8211], ["O", 0.9204, 0.4888, 0.8825], ["Si", 0.4994, 0.3996, 0.7214], ["O", 0.3083, 0.4455, 0.9197], ["O", 0.8496, 0.2531, 0.6469], ["Si", 0.3958, 0.8846, 0.8012], ["O", 0.9522, 0.8567, 0.8232], ["O", 0.9835, 0.513, 0.6419], ["O", 0.3452, 0.1407, 0.8599], ["O", 0.4863, 0.0653, 0.9595], ["O", 0.5353, 0.9989, 0.6398], ["O", 0.4558, 0.7609, 0.8608], ["Si", 0.1188, 0.9084, 0.9431], ["Si", 0.984, 0.2417, 0.6628], ["O", 0.1144, 0.2854, 0.9578], ["O", 0.2706, 0.6901, 0.9047], ["O", 0.1605, 0.8108, 0.9633], ["O", 0.7185, 0.7883, 0.7507], ["O", 0.9024, 0.075, 0.6665], ["O", 0.3749, 0.2768, 0.7403], ["O", 0.8421, 0.6656, 0.8604], ["O", 0.7961, 0.2204, 0.8043], ["O", 0.0052, 0.7803, 0.9219], ["O", 0.5258, 0.5682, 0.7747], ["Er", 0.1426, 0.218, 0.7546], ["O", 0.9677, 0.0348, 0.7373], ["Si", 0.1502, 0.4613, 0.7097], ["Si", 0.6596, 0.8457, 0.9282], ["Si", 0.3892, 0.0254, 0.8568], ["O", 0.7908, 0.2178, 0.8907], ["O", 0.0342, 0.753, 0.6844], ["O", 0.9677, 0.4823, 0.9623], ["Si", 0.3013, 0.7307, 0.8721], ["Er", 0.5305, 0.9631, 0.7368], ["O", 0.5295, 0.866, 0.8098], ["Er", 0.9199, 0.5996, 0.7178], ["O", 0.6773, 0.3515, 0.6428], ["O", 0.4684, 0.7489, 0.7424], ["O", 0.6818, 0.7665, 0.8371], ["O", 0.0991, 0.5752, 0.715]]}, "definitions": "The barrier for holes is the channel's valence edge less the insulator's, and that for electrons is the insulator's conduction edge less the channel's. By our own rule, the glass's valence edge passes over one filled level for every 20 anions, which in oxides usually puts it 0.2 to 0.7 eV under the highest, and with nitrogen can put it further. Its conduction edge passes over up to as many empty levels that are spread over fewer than ten atoms.", "run_times": ["r²SCAN and HSE06 on the channel's crystal in our DFT code (4 atoms): 11 s on 16 vCPUs (Intel Xeon).", "melt, quench and vibrations of the glass with PET-MAD, 6 runs (116 atoms): 2,197 to 2,399 s each on 4 vCPUs (AMD EPYC).", "r²SCAN relaxation of the glass in our DFT code, 6 runs (116 atoms): 163 to 704 s each on 16 vCPUs (AMD EPYC, Intel Xeon).", "levels of the glass in our DFT code, once with HSE06 and twice with dielectric-dependent PBE0, 6 runs (116 atoms): 194 to 747 s each on 16 vCPUs (AMD EPYC, Intel Xeon).", "melt and quench of the insulator on the channel with PET-MAD, 10 runs (293 atoms): 1,230 to 1,949 s each on 16 vCPUs (AMD EPYC).", "r²SCAN relaxation of the stack in our DFT code, 10 runs (383 atoms): 354 to 1,063 s each on 16 vCPUs (AMD EPYC, Intel Xeon)."]}